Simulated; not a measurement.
{"series": "an adatom's exchange into the top layer, as the dopant changes (its sublattice: cation sites; crystal: InP; face: (110); cover: none)", "what_changes": "the dopant", "about": "These values are gathered from the members' own records, and the series may have further members that aren't given here. A pair of members is compared in the methods that have both. The methods disagree on it if two put it in opposite orders, each by more than any stated margin, and it's otherwise too close to tell if one is within that margin. Signs are counted likewise. A percentage is null where the mean size is within the margin. Agreement between methods doesn't show that they're right.", "quantities": [{"quantity": "the barrier from the lowest earlier minimum on the surface to the saddle, in eV", "methods_and_checks": ["Plane-wave PAW DFT on slabs in the DFT code, with no zero-point terms. A learned potential proposed the structures, r²SCAN+rVV10 converged them, and any other method is a single point on those. This sort of step hasn't been checked against measurements. Where 17 of our saddles' energies from the gas were set against experiments, mostly for small molecules on silicon and metals, r²SCAN+rVV10 was off by 0.38 eV on average (70% of their mean size), and too low in 16. On the same structures the error was 0.30 eV (55%) in rev-vdW-DF2, 0.28 eV (51%) in RPBE. RPBE has no dispersion term, so can put a state that dispersion binds, as it does a large adsorbed molecule, far too high. The methods' agreement is therefore also counted without it."], "members": [{"member": "Al", "r²SCAN+rVV10": 0.81, "HSE06-D3(BJ)": 0.83, "rev-vdW-DF2": 0.75, "RPBE": 0.78}, {"member": "Be", "r²SCAN+rVV10": 0.42, "HSE06-D3(BJ)": 0.43, "rev-vdW-DF2": 0.3, "RPBE": 0.3, "ωB97M-V": 0.59}, {"member": "Ga", "r²SCAN+rVV10": 1.02, "HSE06-D3(BJ)": 1.12, "rev-vdW-DF2": 1.02, "RPBE": 1.05}, {"member": "Mg", "note": "Its own record lists a doubt. ", "r²SCAN+rVV10": 0.86, "HSE06-D3(BJ)": 0.83, "rev-vdW-DF2": 0.73, "RPBE": 0.73}, {"member": "Si", "r²SCAN+rVV10": 0.49, "HSE06-D3(BJ)": 0.52, "rev-vdW-DF2": 0.23, "RPBE": 0.26}, {"member": "Zn", "r²SCAN+rVV10": 1.09, "HSE06-D3(BJ)": 1.17, "rev-vdW-DF2": 1.05, "RPBE": 1.09, "ωB97M-V": 1.29}], "agreement": {"margin": 0.03, "all methods but RPBE": {"on_each_member's_sign": {"agree": 6, "disagree": 0}, "on_each_pair's_order": {"agree": 12, "disagree": 1, "too_close_to_tell": 2}}, "all methods": {"on_each_member's_sign": {"agree": 6, "disagree": 0}, "on_each_pair's_order": {"agree": 12, "disagree": 2, "too_close_to_tell": 1}}, "HSE06-D3(BJ) against r²SCAN+rVV10": {"on_each_member's_sign": {"agree": 6, "disagree": 0}, "on_each_pair's_order": {"agree": 14, "disagree": 0, "too_close_to_tell": 1}, "mean_difference": 0.035, "mean_absolute_difference_as_percent_of_the_mean_size": 5.8, "mean_absolute_difference_in_changes_between_members_as_percent_of_their_mean_size": 17.4}, "rev-vdW-DF2 against r²SCAN+rVV10": {"on_each_member's_sign": {"agree": 6, "disagree": 0}, "on_each_pair's_order": {"agree": 12, "disagree": 1, "too_close_to_tell": 2}, "mean_difference": -0.102, "mean_absolute_difference_as_percent_of_the_mean_size": 13.0, "mean_absolute_difference_in_changes_between_members_as_percent_of_their_mean_size": 32.7}, "ωB97M-V against r²SCAN+rVV10": {"on_each_member's_sign": {"agree": 2, "disagree": 0}, "on_each_pair's_order": {"agree": 1, "disagree": 0}, "mean_difference": 0.185, "mean_absolute_difference_as_percent_of_the_mean_size": 24.5, "mean_absolute_difference_in_changes_between_members_as_percent_of_their_mean_size": 4.5}, "RPBE against r²SCAN+rVV10": {"on_each_member's_sign": {"agree": 6, "disagree": 0}, "on_each_pair's_order": {"agree": 13, "disagree": 2}, "mean_difference": -0.08, "mean_absolute_difference_as_percent_of_the_mean_size": 11.5, "mean_absolute_difference_in_changes_between_members_as_percent_of_their_mean_size": 35.7}}}, {"quantity": "the largest rise on the whole way from the reactants to the products, any desorption included, in eV", "methods_and_checks": ["Plane-wave PAW DFT on slabs in the DFT code, with no zero-point terms. A learned potential proposed the structures, r²SCAN+rVV10 converged them, and any other method is a single point on those. This sort of step hasn't been checked against measurements. Where 17 of our saddles' energies from the gas were set against experiments, mostly for small molecules on silicon and metals, r²SCAN+rVV10 was off by 0.38 eV on average (70% of their mean size), and too low in 16. On the same structures the error was 0.30 eV (55%) in rev-vdW-DF2, 0.28 eV (51%) in RPBE. RPBE has no dispersion term, so can put a state that dispersion binds, as it does a large adsorbed molecule, far too high. The methods' agreement is therefore also counted without it."], "members": [{"member": "Al", "r²SCAN+rVV10": 0.81, "HSE06-D3(BJ)": 0.83, "rev-vdW-DF2": 0.75, "RPBE": 0.78}, {"member": "Be", "r²SCAN+rVV10": 0.42, "HSE06-D3(BJ)": 0.43, "rev-vdW-DF2": 0.3, "RPBE": 0.3, "ωB97M-V": 0.59}, {"member": "Ga", "r²SCAN+rVV10": 1.02, "HSE06-D3(BJ)": 1.12, "rev-vdW-DF2": 1.02, "RPBE": 1.05}, {"member": "Mg", "note": "Its own record says why its value may be off, so it's left out here."}, {"member": "Si", "r²SCAN+rVV10": 0.49, "HSE06-D3(BJ)": 0.52, "rev-vdW-DF2": 0.23, "RPBE": 0.26}, {"member": "Zn", "r²SCAN+rVV10": 1.09, "HSE06-D3(BJ)": 1.17, "rev-vdW-DF2": 1.05, "RPBE": 1.09, "ωB97M-V": 1.29}], "agreement": {"margin": 0.03, "all methods but RPBE": {"on_each_member's_sign": {"agree": 5, "disagree": 0}, "on_each_pair's_order": {"agree": 8, "disagree": 1, "too_close_to_tell": 1}}, "all methods": {"on_each_member's_sign": {"agree": 5, "disagree": 0}, "on_each_pair's_order": {"agree": 8, "disagree": 1, "too_close_to_tell": 1}}, "HSE06-D3(BJ) against r²SCAN+rVV10": {"on_each_member's_sign": {"agree": 5, "disagree": 0}, "on_each_pair's_order": {"agree": 10, "disagree": 0}, "mean_difference": 0.048, "mean_absolute_difference_as_percent_of_the_mean_size": 6.3, "mean_absolute_difference_in_changes_between_members_as_percent_of_their_mean_size": 12.8}, "rev-vdW-DF2 against r²SCAN+rVV10": {"on_each_member's_sign": {"agree": 5, "disagree": 0}, "on_each_pair's_order": {"agree": 8, "disagree": 1, "too_close_to_tell": 1}, "mean_difference": -0.096, "mean_absolute_difference_as_percent_of_the_mean_size": 12.5, "mean_absolute_difference_in_changes_between_members_as_percent_of_their_mean_size": 32.1}, "ωB97M-V against r²SCAN+rVV10": {"on_each_member's_sign": {"agree": 2, "disagree": 0}, "on_each_pair's_order": {"agree": 1, "disagree": 0}, "mean_difference": 0.185, "mean_absolute_difference_as_percent_of_the_mean_size": 24.5, "mean_absolute_difference_in_changes_between_members_as_percent_of_their_mean_size": 4.5}, "RPBE against r²SCAN+rVV10": {"on_each_member's_sign": {"agree": 5, "disagree": 0}, "on_each_pair's_order": {"agree": 9, "disagree": 1}, "mean_difference": -0.07, "mean_absolute_difference_as_percent_of_the_mean_size": 10.7, "mean_absolute_difference_in_changes_between_members_as_percent_of_their_mean_size": 34.2}}}, {"quantity": "the reaction energy, in eV", "methods_and_checks": ["Plane-wave PAW DFT on slabs in the DFT code, with no zero-point terms. A learned potential proposed the structures, r²SCAN+rVV10 converged them, and any other method is a single point on those. This sort of step hasn't been checked against measurements. Where 17 of our saddles' energies from the gas were set against experiments, mostly for small molecules on silicon and metals, r²SCAN+rVV10 was off by 0.38 eV on average (70% of their mean size), and too low in 16. On the same structures the error was 0.30 eV (55%) in rev-vdW-DF2, 0.28 eV (51%) in RPBE. RPBE has no dispersion term, so can put a state that dispersion binds, as it does a large adsorbed molecule, far too high. The methods' agreement is therefore also counted without it."], "members": [{"member": "Al", "r²SCAN+rVV10": -1.09, "HSE06-D3(BJ)": -1.1, "rev-vdW-DF2": -1.1, "RPBE": -1.13}, {"member": "Be", "r²SCAN+rVV10": -1.77, "HSE06-D3(BJ)": -1.81, "rev-vdW-DF2": -1.83, "RPBE": -1.85, "ωB97M-V": -1.63}, {"member": "Ga", "r²SCAN+rVV10": -0.64, "HSE06-D3(BJ)": -0.58, "rev-vdW-DF2": -0.57, "RPBE": -0.64}, {"member": "Mg", "note": "Its own record lists a doubt. ", "r²SCAN+rVV10": -0.72, "HSE06-D3(BJ)": -0.72, "rev-vdW-DF2": -0.71, "RPBE": -0.7}, {"member": "Si", "r²SCAN+rVV10": -1.24, "HSE06-D3(BJ)": -1.22, "rev-vdW-DF2": -1.41, "RPBE": -1.45}, {"member": "Zn", "r²SCAN+rVV10": -0.73, "HSE06-D3(BJ)": -0.66, "rev-vdW-DF2": -0.65, "RPBE": -0.64, "ωB97M-V": -0.56}], "agreement": {"margin": 0.03, "all methods but RPBE": {"on_each_member's_sign": {"agree": 6, "disagree": 0}, "on_each_pair's_order": {"agree": 14, "disagree": 0, "too_close_to_tell": 1}}, "all methods": {"on_each_member's_sign": {"agree": 6, "disagree": 0}, "on_each_pair's_order": {"agree": 13, "disagree": 0, "too_close_to_tell": 2}}, "HSE06-D3(BJ) against r²SCAN+rVV10": {"on_each_member's_sign": {"agree": 6, "disagree": 0}, "on_each_pair's_order": {"agree": 14, "disagree": 0, "too_close_to_tell": 1}, "mean_difference": 0.0167, "mean_absolute_difference_as_percent_of_the_mean_size": 3.2, "mean_absolute_difference_in_changes_between_members_as_percent_of_their_mean_size": 10.3}, "rev-vdW-DF2 against r²SCAN+rVV10": {"on_each_member's_sign": {"agree": 6, "disagree": 0}, "on_each_pair's_order": {"agree": 14, "disagree": 0, "too_close_to_tell": 1}, "mean_difference": -0.0133, "mean_absolute_difference_as_percent_of_the_mean_size": 6.5, "mean_absolute_difference_in_changes_between_members_as_percent_of_their_mean_size": 21.9}, "ωB97M-V against r²SCAN+rVV10": {"on_each_member's_sign": {"agree": 2, "disagree": 0}, "on_each_pair's_order": {"agree": 1, "disagree": 0}, "mean_difference": 0.155, "mean_absolute_difference_as_percent_of_the_mean_size": 12.4, "mean_absolute_difference_in_changes_between_members_as_percent_of_their_mean_size": 2.9}, "RPBE against r²SCAN+rVV10": {"on_each_member's_sign": {"agree": 6, "disagree": 0}, "on_each_pair's_order": {"agree": 13, "disagree": 0, "too_close_to_tell": 2}, "mean_difference": -0.0367, "mean_absolute_difference_as_percent_of_the_mean_size": 7.1, "mean_absolute_difference_in_changes_between_members_as_percent_of_their_mean_size": 24.3}}}]}